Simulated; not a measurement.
{"formula": "CoZn4", "space_group": "I4/m", "property": "optical response and colour of a metal", "method": {"name": "r²SCAN", "program": "dft", "known_error": "In our tests on 21 metals, its reflectance near 633 nm missed the measured one by 4 percentage points in the median, but by 19 to 28 in copper, TiN and AuAl₂, and in an earlier test by 38 in VN."}, "notes": ["The spectrum is that of independent particles, without local fields or spin–orbit coupling. The free electrons' damping isn't calculated, but taken as 0.1 eV. The transitions between bands are smeared by 0.1 eV, and their lifetimes, which would smooth peaks and dips, are left out.", "A reflectance is a flat surface's at normal incidence, and the colour is that of its mirror reflection in daylight. They and ε are means over polarisations. The film is free-standing and has that mean ε, and the sunlight is AM1.5G. The sphere is far smaller than the wavelength, and a value for a range is a mean over photon energy.", "These are the figures of the magnetic order that is given, and can change much with that order. The plasma energy and colour can be far off if the moments are false.", "The lowest plasmon is taken as the first energy at which ε₁ rises through zero with an ε₂ under 2, or under 5 if that zero is sharp. The strongest peak of energy loss can lie far higher. Over 8 eV ε₁ often grazes zero, so the plasmon can be many eV wide, and another zero could have counted. Its energy hasn't been tested against measurement.", "The remaining notes are on the crystal's structure and ground state.", "r²SCAN puts the magnetic metals Cr, Fe and Co too low in energy beside many of their compounds, so one that has been made can seem unstable, most of all where that element is among its competing phases.", "r²SCAN can give a metal moments that are too large, or that the real one lacks, and can choose the wrong order."], "structure": {"cell": {"a": 6.089, "c": 3.496}, "sites": [["Co", "2a", 0, 0, 0], ["Zn", "8h", 0.2082, 0.4002, 0]], "relaxed_in": "r²SCAN", "starting_structure": "a calculated one from the Alexandria database"}, "values": {"unscreened_plasma_energy_of_free_electrons_eV": 5.3, "least_unscreened_plasma_energy_over_polarisations_eV": 5.2, "polarisation_of_plasmon_and_onset": "none, as they are those of the mean ε", "lowest_plasmon_eV": 13.45, "interband_onset_eV": null, "reflectance_percent": {"450 nm": 64, "550 nm": 60, "633 nm": 61, "650 nm": 61}, "permittivity_at_633_nm": {"ε1": -0.69, "ε2": 31}, "interband_ε2": {"0.5 eV": 29, "0.75 eV": 33, "1 eV": 26, "1.25 eV": 30, "1.5 eV": 39, "2 eV": 30, "3 eV": 20, "5 eV": 7.3}, "plasmonic_quality_−ε1/ε2_at_633_nm": 0.02, "colour_CIELAB": {"L*": 82, "a*": 2, "b*": -3, "C*": 3}, "sunlight_absorbed_by_an_opaque_piece_percent": 38, "daylight_through_a_10_nm_film_percent": 15, "width_of_hyperbolic_range_eV": 0.0, "absorption_of_a_small_sphere_in_water_um2_per_um3": {"400 to 700 nm": 9.8, "700 to 1350 nm": 3.9}, "mean_interband_ε2_from_800_to_2500_nm": 31}, "ground_state": {"method": "r²SCAN", "program": "dft", "energy_above_hull_meV_per_atom": 40, "magnetic_order": "ferromagnetic"}, "notes_on_the_results": {"notes": ["The free electrons' plasma energy is 5.30 eV (5.2 across c and 5.5 along c). The mean ε₁ first rises through zero at 1.01 eV, but with an ε₂ of 28 that is too damped to count as a plasmon. The lowest zero that is sharp, or has little loss, is the plasmon at 13.45 eV.", "Up to 8 eV, the mean ε₂ of the transitions between bands has a local peak of 39 at 1.5 eV. It is already over 1 at 0.3 eV, the lowest energy that is looked at, so no onset is given. A clear window, in which it stays under 1 just above the plasmon, is looked for only where the plasmon lies under 5 eV.", "At 633 nm, by axis, ε is 0.79 + 30i across c and −3.6 + 31i along c. Depending on the polarisation, it reflects 60% across c and 62% along c, a contrast of 3 points by the unrounded values.", "The absorption of a small sphere of it in water has no strong, clear peak between 0.5 and 5 eV, but rises to 52 μm² per μm³ by 5 eV. The sphere's plasmon needs ε₁ near −3.5 and a small ε₂.", "From 1.63 eV to 2.09 eV, ε₁ is negative for one polarisation and positive for another. But to count as hyperbolic it has to be larger in size than ε₂ in both, and no such range is 0.05 eV wide. Within that stretch it comes nearest at 1.71 eV, where ε is 3.2 + 33i across c and −4.2 + 41i along c."]}, "run_times": {"this_property": ["r²SCAN single point with independent-particle optics (5 atoms, 1,296 k-points, 324-point k-mesh for the optics, 61 bands, k·p interpolation between the k-points, spin-polarised): 81 s on 4 vCPUs (AMD EPYC)."]}}